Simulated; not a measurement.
{"formula": "Y3TaPt12", "space_group": "P4/mmm", "property": "orbital make-up of the electronic states", "method": {"name": "r²SCAN, with Löwdin's projections of the states", "program": "our DFT code", "known_error": "In our tests on 61 crystals, our DFT code and VASP agreed within 0.05 eV on a centre and 1 point on a share nine times in ten, but another choice of orbitals often changes a share by 10 to 60% of itself, and typically moves a centre by 0.1 eV, or by 0.3 for an early metal's d and 0.7 for a metal's p."}, "notes": ["Our DFT code projects the states on free atoms' orbitals, made orthogonal by Löwdin's method, and our own script averages over energy, so counts and shares are approximate.", "A shell's centre is the mean energy of the middle 80% of its filled states, over all its element's atoms, and its marks are the means around their 10% and 90% points. Its count includes its share of the bonds, so a formally empty shell has one too.", "Energies are from the Fermi level, and states are counted down to −12 eV, or −17 for Y 4d and Ta 5d. A shell may have gaps between its marks, so its centre is a mean and needn't be a level. Weight in a distant band can pull a mark far out, and the centre too.", "Densities of states are of both spins, and are converged to about 5%, except beside narrow peaks and in dips. Those at the Fermi level are averaged over about 0.1 eV, so beside a steep edge they take in its tail.", "The rest of the states lies in shells that aren't named, such as most elements' outer s, or in no orbital, as between the atoms. Most metals' empty p shells aren't projected on, so their neighbours' counts and shares take in part of that weight.", "The d shell of Y is wide enough to take in part of the neighbours' states, so its weight in the filled states and at the Fermi level can be too high.", "These states are calculated without spin–orbit coupling, which would split Pt 5d and Ta 5d."], "values": {"filled_shells": {"Y 4d": {"electrons_per_atom": 2.2, "centre_eV": -3.42, "lower_mark_eV": -5.7, "upper_mark_eV": -0.8}, "Ta 5d": {"electrons_per_atom": 3.7, "centre_eV": -4.1, "lower_mark_eV": -6.6, "upper_mark_eV": -1.1}, "Pt 5d": {"electrons_per_atom": 9.0, "centre_eV": -3.29, "lower_mark_eV": -5.5, "upper_mark_eV": -1.1}}, "states_at_the_fermi_level_per_eV_per_atom": 0.43, "mean_states_per_eV_per_atom_in_ranges_from_the_fermi_level": {"−1.5 to 0 eV": 0.77, "−0.3 to 0 eV": 0.66, "0 to 0.3 eV": 0.26, "0 to 1.5 eV": 0.29}, "shares_at_the_fermi_level_percent": {"Pt 5d": 79, "Y 4d": 6, "Ta 5d": 2, "the rest": 13}, "states_at_the_fermi_level_per_eV_per_atom_of_its_element": {"Y 4d": 0.13, "Ta 5d": 0.17, "Pt 5d": 0.45}}, "structure": {"cell": {"a": 4.063, "c": 16.27}, "sites": [["Y", "1a", 0, 0, 0], ["Y", "2g", 0, 0, 0.2514], ["Ta", "1b", 0, 0, 0.5], ["Pt", "1c", 0.5, 0.5, 0], ["Pt", "1d", 0.5, 0.5, 0.5], ["Pt", "2h", 0.5, 0.5, 0.2566], ["Pt", "4i", 0, 0.5, 0.1274], ["Pt", "4i", 0, 0.5, 0.3854]], "relaxed_in": "r²SCAN", "starting_structure": "a calculated one from the Alexandria database"}, "ground_state": {"method": "r²SCAN", "program": "our DFT code", "energy_above_hull_meV_per_atom": 2, "magnetic_order": "none"}, "notes_on_the_results": {"notes": ["Within 1.5 eV of the Fermi level the density of states, per eV and atom and averaged over about 0.1 eV, is highest (0.99) at the lower end of that range. Within 1.5 eV of the Fermi level it is lowest (0.052) at +0.60 eV."]}, "run_times": {"this_property": ["Our DFT code, r²SCAN single point with density of states (16 atoms, 243 k-points, 1,024-point k-mesh for the density of states): 22 s on 16 vCPUs (AMD EPYC)."]}}